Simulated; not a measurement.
{"formula": "ZnPtSbO6", "space_group": "P-31c", "property": "phonon spectrum", "method": {"name": "harmonic phonons by finite displacements in r²SCAN", "program": "The DFT code for the forces and phonopy 4.13 for the interpolation, with our own scripts for the force constants and sums", "known_error": "In our tests on crystals that r²SCAN makes magnetic metals, the highest optical frequency at Γ, without any longitudinal shift, was typically 4% from the measured one and at worst 19% (12 crystals), but it gave a stable ferromagnet (hcp Co) a large imaginary mode in two programs."}, "notes": ["The force constants are from frozen waves at 4 distinct wavevectors, on a superlattice that is at least 10 Å across.", "The electrons are smeared by 0.15 eV, which weakens any anomaly that comes from the Fermi surface.", "The sums over the modes are given whether or not the crystal survives to each temperature, and leave out anharmonicity, thermal expansion, the electrons' part and the spins' part.", "The k-points can move a metal's low modes far: in our tests a denser mesh raised one by half in one metal, and made a large imaginary one real in another.", "The spectrum is that of this magnetic state, and weak moments that the real metal lacks could hide an instability.", "An instability that the Fermi surface causes between the calculated wavevectors could be missed, as could a weak one to a uniform strain.", "The Debye temperature is that of a Debye spectrum with the same mean frequency, and can lie far from the usual one, which rests on the sound waves.", "The dispersion's lines are in the reciprocal axes of the conventional cell, and run from Γ up to the wave that doubles the primitive cell. A point with * is interpolated, which is least sure for the lowest branches, and can make a real mode imaginary.", "The values leave out spin–orbit coupling.", "The remaining notes are on the crystal's structure and ground state.", "Without a U, r²SCAN can turn an insulating oxide or halide with moments into a metal.", "r²SCAN can give a metal moments that are too large, or that the real one lacks, and can choose the wrong order."], "caution": "Some of these results are doubtful; see the notes after them.", "values": {"has_imaginary_modes": false, "highest_frequency_cm-1": 669, "optical_frequencies_at_gamma_cm-1": [64, 64, 116, 123, 130, 136, 136, 141, 152, 152, 161, 210, 210, 251, 251, 269, 269, 270, 283, 283, 301, 326, 326, 340, 360, 360, 384, 504, 504, 512, 512, 527, 542, 542, 544, 544, 548, 570, 570, 582, 586, 588, 588, 605, 610, 610, 630, 646, 646, 650, 656], "frequencies_at_zone_boundary_cm-1": {"A": [43, 43, 43, 43, 79, 79, 128, 128, 145, 145, 145, 145, 153, 153, 231, 231, 231, 231, 276, 276, 276, 276, 282, 282, 346, 346, 346, 346, 366, 366, 507, 507, 507, 507, 539, 539, 548, 548, 548, 548, 569, 569, 569, 569, 583, 583, 618, 618, 633, 633, 633, 633, 653, 653], "M": [82, 83, 93, 96, 106, 116, 127, 127, 129, 130, 140, 153, 166, 177, 202, 208, 212, 233, 253, 257, 260, 268, 276, 285, 294, 327, 336, 339, 373, 389, 506, 512, 514, 518, 525, 539, 541, 544, 550, 552, 560, 566, 570, 582, 593, 595, 596, 602, 629, 631, 633, 643, 654, 661], "L": [88, 88, 92, 92, 110, 110, 126, 126, 134, 134, 146, 146, 168, 168, 204, 204, 227, 227, 251, 251, 270, 270, 279, 279, 314, 314, 329, 329, 383, 383, 508, 508, 518, 518, 533, 533, 546, 546, 551, 551, 565, 565, 568, 568, 590, 590, 608, 608, 628, 628, 637, 637, 658, 658]}, "dispersion_cm-1": {"(ζ, 0, 0)": {"ζ = 0": [0, 0, 0, 64, 64, 116, 123, 130, 136, 136, 141, 152, 152, 161, 210, 210, 251, 251, 269, 269, 270, 283, 283, 301, 326, 326, 340, 360, 360, 384, 504, 504, 512, 512, 527, 542, 542, 544, 544, 548, 570, 570, 582, 586, 588, 588, 605, 610, 610, 630, 646, 646, 650, 656], "ζ = 1/4*": [45, 61, 80, 97, 99, 109, 121, 127, 136, 139, 142, 143, 149, 159, 206, 211, 234, 236, 254, 260, 271, 284, 285, 295, 313, 325, 330, 348, 378, 379, 506, 507, 515, 515, 529, 535, 536, 541, 554, 558, 563, 565, 574, 576, 590, 594, 600, 618, 622, 630, 632, 642, 653, 659], "ζ = 1/2": [82, 83, 93, 96, 106, 116, 127, 127, 129, 130, 140, 153, 166, 177, 202, 208, 212, 233, 253, 257, 260, 268, 276, 285, 294, 327, 336, 339, 373, 389, 506, 512, 514, 518, 525, 539, 541, 544, 550, 552, 560, 566, 570, 582, 593, 595, 596, 602, 629, 631, 633, 643, 654, 661]}, "(ζ, ζ, 0)": {"ζ = 0": [0, 0, 0, 64, 64, 116, 123, 130, 136, 136, 141, 152, 152, 161, 210, 210, 251, 251, 269, 269, 270, 283, 283, 301, 326, 326, 340, 360, 360, 384, 504, 504, 512, 512, 527, 542, 542, 544, 544, 548, 570, 570, 582, 586, 588, 588, 605, 610, 610, 630, 646, 646, 650, 656], "ζ = 1/3*": [92, 102, 102, 103, 108, 108, 119, 122, 122, 122, 156, 156, 170, 170, 194, 194, 223, 239, 260, 262, 262, 267, 273, 273, 308, 308, 333, 333, 372, 392, 503, 515, 520, 520, 529, 529, 541, 544, 548, 548, 558, 558, 580, 582, 582, 594, 594, 612, 631, 631, 640, 640, 652, 662], "ζ = 1/2": [82, 83, 93, 96, 106, 116, 127, 127, 129, 130, 140, 153, 166, 177, 202, 208, 212, 233, 253, 257, 260, 268, 276, 285, 294, 327, 336, 339, 373, 389, 506, 512, 514, 518, 525, 539, 541, 544, 550, 552, 560, 566, 570, 582, 593, 595, 596, 602, 629, 631, 633, 643, 654, 661]}, "(0, 0, ζ)": {"ζ = 0": [0, 0, 0, 64, 64, 116, 123, 130, 136, 136, 141, 152, 152, 161, 210, 210, 251, 251, 269, 269, 270, 283, 283, 301, 326, 326, 340, 360, 360, 384, 504, 504, 512, 512, 527, 542, 542, 544, 544, 548, 570, 570, 582, 586, 588, 588, 605, 610, 610, 630, 646, 646, 650, 656], "ζ = 1/4*": [23, 23, 42, 58, 58, 106, 125, 129, 139, 139, 146, 150, 150, 159, 216, 216, 245, 245, 271, 271, 273, 281, 281, 294, 333, 333, 350, 356, 356, 379, 504, 504, 512, 512, 530, 540, 540, 546, 550, 550, 569, 569, 578, 578, 582, 585, 608, 620, 620, 626, 642, 642, 651, 655], "ζ = 1/2": [43, 43, 43, 43, 79, 79, 128, 128, 145, 145, 145, 145, 153, 153, 231, 231, 231, 231, 276, 276, 276, 276, 282, 282, 346, 346, 346, 346, 366, 366, 507, 507, 507, 507, 539, 539, 548, 548, 548, 548, 569, 569, 569, 569, 583, 583, 618, 618, 633, 633, 633, 633, 653, 653]}}, "density_of_states": {"bin_width_cm-1": 40, "percent_of_modes": [0, 3, 8, 13, 2, 6, 9, 5, 5, 4, 0, 0, 7, 12, 10, 10, 5]}, "mean_frequency_cm-1": 371, "mean_frequency_by_element_cm-1": {"Zn": 135, "Pt": 205, "Sb": 208, "O": 466}, "debye_temperature_of_the_mean_frequency_K": 712, "widest_gap_cm-1": 102, "branch_groups": [{"branches": 14, "range_cm-1": [0, 178], "kinetic_energy_percent": {"Zn": 41, "Pt": 26, "Sb": 22, "O": 11}}, {"branches": 16, "range_cm-1": [188, 401], "kinetic_energy_percent": {"O": 73, "Sb": 15, "Pt": 10}}, {"branches": 24, "range_cm-1": [503, 669], "kinetic_energy_percent": {"O": 95}}], "zero_point_energy_meV_per_atom": 69.0, "vibrational_free_energy_meV_per_atom": {"50 K": 69, "100 K": 67, "200 K": 58, "298 K": 42, "600 K": -42, "1000 K": -209}, "vibrational_entropy_J_per_K_mol_atoms": {"50 K": 1.3, "100 K": 4.8, "200 K": 12.3, "298 K": 19.0, "600 K": 33.7, "1000 K": 45.8}, "isochoric_heat_capacity_J_per_K_mol_atoms": {"50 K": 3.0, "100 K": 7.5, "200 K": 14.5, "298 K": 18.6, "600 K": 23.0, "1000 K": 24.2}, "isochoric_specific_heat_at_298_K_J_per_g_K": 0.351, "mean_on_site_force_constant_N_per_m": {"Zn": 76, "Pt": 761, "Sb": 442, "O": 227}, "rms_displacement_along_one_axis_at_298_K_Å": {"Zn": 0.088, "Pt": 0.057, "Sb": 0.064, "O": 0.078}, "rms_displacement_along_one_axis_at_0_K_Å": {"Zn": 0.045, "Pt": 0.026, "Sb": 0.031, "O": 0.053}, "rms_displacement_by_axis_at_298_K_Å": {"Zn": {"c": 0.094, "perpendicular to c": 0.085}, "Pt": {"c": 0.062, "perpendicular to c": 0.054}, "Sb": {"c": 0.07, "perpendicular to c": 0.061}, "O": {"c": 0.081, "perpendicular to c": 0.076}}}, "structure": {"cell": {"a": 5.179, "c": 8.751}, "sites": [["Zn", "2b", 0, 0, 0], ["Pt", "2c", "1/3", "2/3", 0.25], ["Sb", "2d", "2/3", "1/3", 0.25], ["O", "12i", 0.0022, 0.3493, 0.1299]], "relaxed_in": "r²SCAN", "starting_structure": "a calculated one from the Alexandria database"}, "ground_state": {"method": "r²SCAN", "program": "dft", "energy_above_hull_meV_per_atom": 104, "magnetic_order": "ferromagnetic"}, "notes_on_the_results": {"notes": ["The zone's boundary is listed only where a wave doubles the cell. The softest mode there has 43% of its kinetic energy on Pt, 28% on Sb and 20% on O, and moves the atoms mostly perpendicular to c.", "It's calculated as a metal, without LO–TO splitting, so if the real crystal has a gap, the top of each band of modes may be too low.", "The forces are those of its calculated ferromagnetic order at 0 K.", "The remaining notes are on the crystal's structure and ground state.", "The Pt ions lie on a symmetry axis and, by a rough count from the net moment, may have their d level partly filled. Uniform strains that split it led to no clearly lower state, but no run started from a Jahn–Teller distortion that alternates from ion to ion. So r²SCAN could have missed a gap that needs such a distortion, or an order of the orbitals or charges.", "Spin–orbit coupling takes the ground state's density of states at the Fermi level from 0.34 to 0.55 per eV per atom. So large a change may come from a sharp peak, and is then unreliable.", "Spin–orbit coupling takes the ground state's largest spin moment from 0.24 to 0.13 μB."]}, "run_times": {"this_property": ["r²SCAN single point, 48 runs (spin-polarised): from 19 s (18 atoms, 384 k-points) to 3.2 min (36 atoms, 192 k-points) on 16 vCPUs, summing to 1.7 h.", "phonopy, phonon spectrum and thermal properties from given force constants (18 atoms): 2 s on 4 vCPUs (Intel Xeon).", "phonopy, phonon density of states from given force constants (18 atoms): 2 s on 4 vCPUs (Intel Xeon).", "phonopy, phonon dispersion from given force constants (18 atoms): 1 s on 4 vCPUs (Intel Xeon).", "Together these used 27 vCPU-hours."]}}